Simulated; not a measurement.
{"formula": "RbWOBr4", "space_group": "C2/m", "property": "band gap and magnetic moments under pressure", "method": {"name": "r²SCAN+U+rVV10 (U = 3 eV on W), from cells of slightly less and more volume with the shape and atoms relaxed, at 0 K", "program": "dft", "known_error": "In our tests of r²SCAN on nine mostly stiff crystals without moments, the gap's dE/d ln V was on average 1.0 eV from the measured one and its dE/dP 7 meV per GPa, though a soft crystal's error per GPa can be many times that, and those tests say nothing of a magnet's slopes."}, "notes": ["Its molecules, chains or layers are only weakly bound to one another, so the modulus, and any slope per GPa, is rough.", "The slopes leave out spin–orbit coupling, which can change them.", "The remaining notes are on the crystal's structure and ground state.", "The magnetic orders were compared without spin–orbit coupling, which is strong on W, and can change which is lowest.", "r²SCAN+U+rVV10 can choose the wrong magnetic order, or give one to a crystal that really has none.", "A U can give moments to a compound with one d electron that really has none, as it does the metal SrVO₃, and VO₂, whose ions really pair."], "caution": "The crystal's structure or ground state is in some doubt; see the notes after the results.", "values": {"gap_slope_with_pressure_meV_per_GPa": -110, "gap_slope_with_log_volume_eV": 1.91, "least_direct_gap_slope_with_log_volume_eV": 1.6, "log_moment_slope_with_log_volume": 0.15, "hydrostatic_bulk_modulus_GPa": 17.3}, "structure": {"cell": {"a": 13.301, "b": 3.795, "c": 8.024, "beta": 108.61}, "sites": [["Rb", "2a", 0, 0, 0], ["W", "2d", 0, 0.5, 0.5], ["O", "2c", 0, 0, 0.5], ["Br", "4i", 0.3532, 0, 0.2039], ["Br", "4i", 0.3611, 0, 0.6536]], "relaxed_in": "r²SCAN+U+rVV10 (U = 3 eV on W)", "starting_structure": "a calculated one, made by putting other elements into a structure from the Materials Project or the Crystallography Open Database and relaxing it with the learned potential PET-OMat"}, "ground_state": {"method": "r²SCAN+U+rVV10", "program": "dft", "energy_above_hull_meV_per_atom": 15, "band_gap_eV": 1.19, "band_gap_with_spin_orbit_eV": 1.18, "magnetic_order": "antiferromagnetic"}, "notes_on_the_results": {"notes": ["With 2% less and more volume (steps of 0.02 in ln V), and the shape and atoms relaxed, in the same magnetic order, the pressure changes by +0.38 and −0.31 GPa, which is a bulk modulus of 17.3 GPa. Each 1% of volume changes a by 0.64%, b by 0.04% and c by 0.27%, and the angles too.", "The r²SCAN+U+rVV10 gap changes by −39 meV when squeezed and by +38 meV when stretched, so dE/d ln V is 1.91 eV and dE/dP is −110.5 meV per GPa.", "The least direct gap changes by −32 meV when squeezed and by +32 meV when stretched, so its dE/d ln V is 1.60 eV and its dE/dP is −92.9 meV per GPa.", "The integral of the spin density's size, which is 0.19 μB per atom, changes by −0.31% when squeezed and by +0.29% when stretched, so d ln m/d ln V is 0.15.", "The remaining notes are on the crystal's structure and ground state.", "The gap in r²SCAN+U+rVV10 may be too narrow, but a U on Mo or W can also open a gap in a crystal that is really a metal."]}, "run_times": {"this_property": ["r²SCAN+U+rVV10 relaxation in a fixed cell, 9 runs (14 atoms, 120 k-points, spin-polarised): from 21 s (1 step) to 49 s (4 steps) on 16 vCPUs (Intel Xeon), summing to 4.7 min.", "r²SCAN+U+rVV10 single point with band energies, 3 runs (14 atoms, 120 k-points, bands at 39 k-points, spin-polarised): 22 to 30 s each on 16 vCPUs (Intel Xeon), summing to 78 s.", "Together these used 95 vCPU-minutes."]}}